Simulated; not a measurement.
{"formula": "Pd4Cu2B", "space_group": "C2/m", "property": "optical response and colour of a metal", "method": {"name": "r²SCAN", "program": "dft", "known_error": "In our tests on 21 metals, its reflectance near 633 nm missed the measured one by 4 percentage points in the median, but by 19 to 28 in copper, TiN and AuAl₂, and in an earlier test by 38 in VN."}, "notes": ["The spectrum is that of independent particles, without local fields or spin–orbit coupling. The free electrons' damping isn't calculated, but taken as 0.1 eV. The transitions between bands are smeared by 0.1 eV, and their lifetimes, which would smooth peaks and dips, are left out.", "A reflectance is a flat surface's at normal incidence, and the colour is that of its mirror reflection in daylight. They and ε are means over polarisations. The film is free-standing and has that mean ε, and the sunlight is AM1.5G. The sphere is far smaller than the wavelength, and a value for a range is a mean over photon energy.", "r²SCAN puts the filled d bands of Cu too high, so any transitions from them begin too low, in a true metal by some tenths of an eV.", "The lowest plasmon is taken as the first energy at which ε₁ rises through zero with an ε₂ under 2, or under 5 if that zero is sharp."], "structure": {"cell": {"a": 13.92, "b": 2.925, "c": 4.803, "beta": 108.68}, "sites": [["Pd", "4i", 0.0946, 0, 0.7506], ["Pd", "4i", 0.406, 0, 0.7373], ["Cu", "4i", 0.25, 0, 0.2477], ["B", "2a", 0, 0, 0]], "relaxed_in": "r²SCAN", "starting_structure": "a calculated one from the Alexandria database"}, "values": {"unscreened_plasma_energy_of_free_electrons_eV": 5.82, "least_unscreened_plasma_energy_over_polarisations_eV": 5.63, "polarisation_of_plasmon_and_onset": "none, as they are those of the mean ε", "lowest_plasmon_eV": null, "interband_onset_eV": null, "reflectance_percent": {"450 nm": 50, "550 nm": 57, "633 nm": 62, "650 nm": 63}, "permittivity_at_633_nm": {"ε1": -8.3, "ε2": 14}, "interband_ε2": {"0.5 eV": 74, "0.75 eV": 32, "1 eV": 23, "1.25 eV": 22, "1.5 eV": 20, "2 eV": 14, "3 eV": 8.6, "5 eV": 5.7}, "plasmonic_quality_−ε1/ε2_at_633_nm": 0.57, "colour_CIELAB": {"L*": 81, "a*": 1, "b*": 8, "C*": 8}, "sunlight_absorbed_by_an_opaque_piece_percent": 34, "daylight_through_a_10_nm_film_percent": 32, "width_of_hyperbolic_range_eV": 0.0, "absorption_of_a_small_sphere_in_water_um2_per_um3": {"400 to 700 nm": 24, "700 to 1350 nm": 5.2}, "mean_interband_ε2_from_800_to_2500_nm": 29}, "ground_state": {"method": "r²SCAN", "program": "dft", "energy_above_hull_meV_per_atom": 62, "magnetic_order": "none"}, "notes_on_the_results": {"notes": ["The free electrons' plasma energy is 5.82 eV (6.0 nearly perpendicular to the bc plane, 5.8 at 9° from c and 5.6 along b). The mean ε₁ first rises through zero at 5.58 eV, but with an ε₂ of 5.2 that is too damped to count as a plasmon. The mean ε has no plasmon up to 24 eV.", "The mean ε₂ of the transitions between bands is already over 1 at 0.3 eV, the lowest energy that is looked at, so no onset is given.", "At 633 nm, depending on the polarisation, the reflectance runs from 61 to 64%, a contrast of 3 points.", "The absorption of a small sphere of it in water has no strong, clear peak between 0.5 and 5 eV, but rises to 72 μm² per μm³ by 5 eV. The sphere's plasmon needs ε₁ near −3.5 and a small ε₂.", "From 5.85 eV to 8 eV, the highest that is looked at, ε₁ is negative for one polarisation and positive for another, and that is the widest of several such stretches. But to count as hyperbolic it has to be larger in size than ε₂ in both, and no such range is 0.05 eV wide. Within that stretch it comes nearest at 7.80 eV, where ε is −0.82 + 3.4i along b and 0.56 + 3.9i at 49° from c."]}, "run_times": {"this_property": ["r²SCAN single point with independent-particle optics (7 atoms, 720 k-points, 360-point k-mesh for the optics, 109 bands, k·p interpolation between the k-points): 1.8 min on 4 vCPUs (AMD EPYC)."]}}